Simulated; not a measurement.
{"film": "amorphous In–Ga–Zn oxide (In:Ga:Zn = 3:1:1)", "defect": "one added H", "method": "Plane-wave PAW DFT in VASP 6.6.1, with the potentials In_d, Ga_d_GW, Zn, O and H, at 450 eV, in a periodic amorphous cell of about 72 metal atoms, made self-consistent at the one k-point (¼, ¼, ¼). Each run begins with a rough one in PBEsol, which in a charged cell gives a BRMIX warning, as it starts from neutral atoms. Every run is a single point at a structure that r²SCAN relaxed in our DFT code, in a cell that a learned potential had quenched. A defect's structure is a minimum from a search about one site. It needn't be the lowest there, nor its charge the stable one. The cell has one defect for about 100 O, and a uniform background cancels any charge. Its O are matched to the perfect film's by the least movement, which also names any vacant site, and a distance from the defect is from the nearest of that site and its H. r²SCAN and LAK are meta-GGAs, and HSE06 is a screened hybrid. A shift is a core electron's binding energy, as XPS sees it, less its element's mean in the perfect cell. An initial-state shift has no hole, and is that of the depth of r²SCAN's 1s level, for the metals too. A shift with the hole comes from the cost in total energy of taking an electron from one atom's O 1s, In 3d, Ga 2p or Zn 2p shell and out of the cell, while the valence electrons relax, without spin, and the atoms and the other core electrons are held. That cost less the 1s level's depth is set against its mean over eight O, or two atoms of that metal, drawn at random from the perfect cell, and the difference is added to the initial-state shift. A defect's cell is aligned with the perfect one on the levels of the half of the atoms that lie furthest from the defect. The atoms described are any hydroxyl's O, the nearest metal to any H on metal and, where electrons are trapped, the nearby metal or pair of metals whose spheres gain most s electrons in r²SCAN. Beside an H, those must also match the metals that hold the electrons in our DFT code. If that leaves no O or no metal, the most changed one is added, which is that within 4 Å whose 1s level the defect moves most, up or down. In, Ga and Zn count as bonded to O within 2.65, 2.35 and 2.5 Å, and to H within 2.45, 2.2 and 2.25, and H to O within 1.3.", "film's_making": "The film is modelled by 8 cubic, periodic and stoichiometric cells of 168 atoms, with no surface and no hydrogen of their own. A learned potential cooled each from a melt, at 10 K/ps from 1,900 to 700 K, at no pressure. r²SCAN relaxed the cells to zero pressure, though a cube keeps a shear stress of about 1 GPa, and aged them: it put a vacancy (neutral, and +2) or a proton at each O, or a hydride beside each metal atom, relaxed, undid that and relaxed again, and kept any form that was over 0.04 eV lower with no O–O or metal–metal bond. A wider search can still find lower ones. A sputtered or ALD film isn't made so, and its structure may differ.", "known_errors": "An initial-state shift can have the wrong sign beside a defect: in our first 450 or so defects, r²SCAN's hole added 0.4 to 1.0 eV at a hydroxyl, and took 0.3 to 1.0 eV from a metal with trapped electrons, 0.2 ± 0.1 from a hydride's metal and 0.1 ± 0.2 from an O beside a vacancy. Beside a charged defect that was alone, with no free carriers, the shifts would be roughly 0.2 eV higher for each positive charge and lower for each negative one, which can be 100% of them, and that isn't added. The few drawn atoms leave the zero of the shifts with a hole unsure by about 0.04 eV, or 8% of a shift of 0.5 eV. In five defects' cells, a cutoff of 600 eV or four k-points moved r²SCAN's shifts by at most 0.01 eV, or 2% of their mean size. Between gases, such shifts were within about 5% of those of PySCF with all electrons, though each metal had only two or three gases. No larger cell was tried, and no second code has repeated a film.", "lab_check": "Against hydroxyls' measured O 1s shifts in eight crystalline hydroxides and oxyhydroxides, r²SCAN's were 14% (0.16 eV) off on average, mostly too small, which passes our bar of 25%. LAK's and HSE06's were 12% off. In amorphous InGaZnO₄, ZnGa₂O₄ and ZnAl₂O₄, seven separations of O 1s from a metal's line, less the same in that metal's own oxide, were 92% (0.23 eV) off in r²SCAN, which misses that bar, though the sources themselves scatter by 0.1 to 0.3 eV. The shifts of metal–metal bonds in GaSe and InSe had the right sign and were 33% too small, but are too few for a test. No shift at a vacancy or a hydride was checked.", "series": "XPS shifts: added H atoms in amorphous In–Ga–Zn oxide (In:Ga:Zn = 3:1:1)", "cell": {"name": "cell 6, site 84", "atoms_with_no_defect": "In42 Ga14 Zn14 O98", "side_Å": 13.04, "film's_density_g/cm³": 6.27}, "charge": "−1", "hydrogen_is": "H on metal", "atoms_within_4_Å_of_the_defect_or_described_below,_by_their_numbers_in_this_cell,_xyz_in_Å": "H 168: 0.00 0.00 0.00; In 36: -0.72 1.57 0.14; Ga 55: 0.67 -1.50 -1.81; O 101: 1.97 -1.39 -0.47; O 142: -0.73 -2.25 -0.78; O 106: 1.51 2.05 0.69; O 159: -0.61 -1.21 2.28; O 116: 0.81 0.15 -2.59; O 102: -2.70 0.44 0.08; Ga 45: -0.56 -2.60 1.07; In 24: 2.83 0.24 0.46; O 76: -0.62 1.95 2.39; In 3: 0.54 0.31 3.11; O 84: -0.62 2.68 -1.70; O 75: 2.48 -0.25 2.50; Ga 52: -3.35 -0.54 -1.31; In 15: -0.78 1.16 -3.48; O 135: -2.40 2.97 0.81; Ga 42: 2.39 -3.09 0.14; Zn 59: 2.77 0.44 -2.81; O 113: 0.99 -3.67 1.18; O 87: -2.68 0.20 -2.95", "about_this_form": ["This form came from a search for H on metal, which usually isn't the lowest at this charge: in r²SCAN a hydroxyl beside a metal–metal bond is often lower."], "atoms": [{"line": "O 1s of atom 142", "is": "the most changed O within 4 Å", "neighbours_(and_how_many_O_each_metal_has)": "Ga at 1.89 Å (4 O), Ga at 1.89 Å (4 O), In at 2.21 Å (5 O)", "from_the_defect_Å": 2.49, "in_the_perfect_film": "Ga at 1.88 Å (4 O), Ga at 2.09 Å (5 O), In at 2.15 Å (5 O)", "moved_from_there_Å": 0.2, "initial-state_shift_in_r²SCAN_eV": 0.11, "of_which_the_change_from_the_perfect_film_eV": 0.46, "shift_with_the_hole_eV": {"r²SCAN": 0.25, "LAK": 0.25, "HSE06": 0.25}}, {"line": "In 3d of atom 36", "is": "the nearest metal to an H on metal", "neighbours": "O at 2.15, 2.28, 2.29, 2.29 and 2.35 Å; H at 1.73 Å; nearest metal Ga at 3.16 Å", "from_the_defect_Å": 1.73, "in_the_perfect_film": "O at 2.10, 2.12, 2.14, 2.26 and 2.26 Å; nearest metal Ga at 3.19 Å", "moved_from_there_Å": 0.17, "initial-state_shift_in_r²SCAN_eV": -0.07, "of_which_the_change_from_the_perfect_film_eV": -0.53, "shift_with_the_hole_eV": {"r²SCAN": -0.27, "LAK": -0.26, "HSE06": -0.3}}], "other_atoms_within_4_Å": {"columns": "the atom (and its neighbours), its distance from the defect in Å, its initial-state shift in r²SCAN, and the change in that from the perfect film, in eV", "rows": ["Ga 55 (4 O, was 5 O) 2.44 0.33 0.23", "O 101 (InGa2) 2.46 0.34 0.32", "O 106 (In4) 2.64 -0.57 -0.46", "O 159 (In2Ga) 2.66 -0.28 -0.05", "O 116 (InGaZn) 2.71 -0.09 0.18", "O 102 (In2Ga) 2.74 -0.40 -0.43", "Ga 45 (4 O) 2.87 0.06 0.15", "In 24 (6 O) 2.88 0.02 0.21", "O 76 (In3Ga) 3.15 0.15 -0.13", "In 3 (5 O) 3.17 0.06 0.02", "O 84 (In4) 3.23 0.23 0.00", "O 75 (In2Zn2) 3.53 0.18 0.11", "Ga 52 (4 O) 3.64 -0.04 -0.11", "In 15 (6 O) 3.76 -0.06 0.00", "O 135 (In3Ga) 3.91 0.09 0.03", "Ga 42 (4 O) 3.91 -0.19 0.07", "Zn 59 (4 O) 3.97 -0.05 -0.12", "O 113 (InGa2) 3.98 0.04 0.19", "O 87 (In3Ga) 3.99 0.20 -0.04"]}, "initial-state_shifts_in_r²SCAN_of_the_cell's_98_O": {"mean_change_from_the_perfect_film_of_the_12_within_4_Å_eV": 0.01, "greatest_eV": {"here": 0.72, "at_the_same_sites_in_the_perfect_film": 0.77}, "number_over_+0.8_eV": {"here": 0, "at_the_same_sites_in_the_perfect_film": 0}}, "rough_addition_to_the_shifts_beside_the_defect_if_it_were_alone,_with_no_background_or_free_carriers,_as_a_point_charge_in_the_film's_calculated_static_permittivity_eV": -0.18, "mean_seconds_for_one_hole_on_16_vCPUs,_with_the_last_two_starting_from_r²SCAN's_orbitals": {"the start in PBEsol": 210, "r²SCAN": 339, "LAK": 422, "HSE06": 2170}, "run_times": ["r²SCAN ground state, with core levels and field gradients, in VASP, 2 runs (168 to 169 atoms): 653 to 889 s each on 16 vCPUs (AMD EPYC, Intel Xeon).", "single points with a core hole in r²SCAN, then LAK, then HSE06, in VASP, 2 runs (169 atoms): 3,061 to 3,224 s each on 16 vCPUs (AMD EPYC, Intel Xeon).", "LAK ground state, with core levels and field gradients, in VASP (169 atoms): 535 s on 16 vCPUs (AMD EPYC).", "HSE06 ground state, with core levels and field gradients, in VASP (169 atoms): 4,144 s on 16 vCPUs (AMD EPYC)."]}